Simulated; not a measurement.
{"formula": "CaAlSi", "space_group": "P6_3/mmc", "property": "Bader charges", "method": {"name": "r²SCAN, with Bader's analysis of the density", "program": "our DFT code", "known_error": "In our tests on over 100 crystals, our DFT code's and VASP's mean charges of an element differed by 0.01 e in the median, and by about 0.3 e at most, in perchlorates, where our DFT code's match a calculation with all the electrons."}, "notes": ["Sites are numbered by element in the order of the structure's list, and are given only where an element's atoms differ by 0.05 e or more.", "A Bader charge is not an oxidation state: in a salt it's usually smaller, and in an alloy it also counts how the atoms share the space.", "Our own script averages the atoms' charges, and gives any maximum of the density on a bond between two like atoms of a non-metal or metalloid to those atoms.", "Electrons between the atoms, as in an electride, count as an atom's unless the density has a maximum there."], "structure": {"cell": {"a": 4.191, "c": 26.361}, "sites": [["Ca", "2a", 0, 0, 0], ["Ca", "4e", 0, 0, 0.1676], ["Al", "2c", "1/3", "2/3", 0.25], ["Al", "4f", "1/3", "2/3", 0.0899], ["Si", "2d", "1/3", "2/3", 0.75], ["Si", "4f", "1/3", "2/3", 0.5786]], "relaxed_in": "r²SCAN", "starting_structure": "a calculated one from the Materials Project"}, "values": {"mean_charges_e": {"Ca": 1.36, "Al": 1.19, "Si": -2.55}, "charges_of_unlike_sites_e": {"Al1": 1.26, "Al2": 1.16, "Si1": -2.59, "Si2": -2.53}, "mean_basin_volumes_Å3": {"Ca": 14.7, "Al": 14.0, "Si": 38.1}}, "ground_state": {"method": "r²SCAN", "program": "our DFT code", "energy_above_hull_meV_per_atom": 0, "magnetic_order": "none"}, "run_times": {"this_property": ["Our DFT code, r²SCAN single point with Bader charges (18 atoms, 288 k-points): 10 s on 16 vCPUs (AMD EPYC)."]}}